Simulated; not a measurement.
{"formula": "YScZn2Sn2", "space_group": "P6_3/mmc", "property": "Mössbauer parameters", "of": {"nucleus": "119Sn"}, "method": {"name": "r²SCAN", "program": "dft", "known_error": "In our tests its isomer shifts missed 27 measured ones by 0.12 mm/s on average, and its splittings were typically a quarter off, and too large for tin(II)."}, "notes": ["The parameters are for atoms at rest. Velocities are for the γ ray of 23.87 keV. The splitting has the sign of eQVzz, for the excited level's tabulated quadrupole moment Q of −132 mb (Stone, IAEA, INDC(NDS)-0833, 2021).", "The isomer shift is against CaSnO₃ or SnO₂, from the density at the nucleus by a straight line that is fitted to the measured shifts of 27 sites. How well it ranks similar crystals hasn't been tested.", "Spin–orbit coupling is left out, which can move the gradients at and beside Sn. In our tests it moved some heavy elements' by next to nothing, and Bi's in Bi₂Se₃ by over half."], "caution": "The crystal's structure or ground state is in some doubt; see the notes after the results.", "structure": {"cell": {"a": 4.429, "c": 15.397}, "sites": [["Y", "2b", 0, 0, 0.25], ["Sc", "2a", 0, 0, 0], ["Zn", "4f", "1/3", "2/3", 0.1566], ["Sn", "4f", "1/3", "2/3", 0.6069]], "relaxed_in": "r²SCAN", "starting_structure": "a calculated one from the Open Quantum Materials Database"}, "values": {"sites": {"Sn": {"isomer_shift_mm_per_s": 1.71, "quadrupole_splitting_mm_per_s": 0.14, "Vzz_1e21_V_per_m2": -1.7, "asymmetry": 0, "Vzz_axis": "along c"}}}, "ground_state": {"method": "r²SCAN", "program": "dft", "energy_above_hull_meV_per_atom": 30, "magnetic_order": "none"}, "notes_on_the_results": {"notes": ["By Löwdin's projections, Sn's valence shell holds 1.49 s and 3.63 p electrons, of which the p orbital along the axis of Vzz holds 1.19 electrons, and the two across it 1.22 each on average. These counts move charge from anions to cations, so they compare only between sites with like neighbours, and to about 0.03 electron. In our tests an imbalance of under 0.2 electron followed the gradient poorly. In a few test crystals an s electron was worth about +3.6 mm/s of shift, and a p electron −0.4.", "The remaining notes are on the crystal's structure and ground state.", "The crystal lies 30 meV per atom above another structure of this formula, one from OQMD in space group P6_3/mmc too but with its atoms arranged differently."]}, "run_times": {"this_property": ["r²SCAN single point with electric field gradients (12 atoms, 980 k-points): 12 s on 16 vCPUs (Intel Xeon).", "r²SCAN single point with electric field gradients (12 atoms, 484 k-points): 31 s on 4 vCPUs (Intel Xeon).", "r²SCAN single point (12 atoms, 484 k-points): 55 s on 4 vCPUs (Intel Xeon).", "Together these used 8.9 vCPU-minutes."]}}